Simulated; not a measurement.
{"material": "Pm-3m ThTe(110) on Fd-3m YNi₂(100)", "family": "joints between two conductors", "design": {"substrate": "YNi2", "film": "ThTe", "fit": 1}, "method": "One abrupt interface between two stoichiometric slabs in vacuum, at 0 K, with the film strained to the substrate. Indices are on the axes of each space group's standard setting. Each crystal was relaxed beforehand in r²SCAN+rVV10 in VASP. The learned potential PET-MAD ranked its faces and endings, and with D3 chose the arrangement, and but for magnetic metals and some other magnets set the film's thinning and inner displacements and each slab's far face, which DFT holds as they are. r²SCAN+rVV10 in our DFT code (PAW, 480 eV, dipole correction) relaxed up to 6 Å on each side of the interface, and the same atoms of each slab alone, for up to three pairs of endings. The values are those of the pair with the highest work of separation less the cost of its two cuts, which is the potential's less what the bare slabs gain in DFT.", "check_against_measurements": {"summary": "The works were compared with published values for 30 pairs. The 6 pairs of solid elements, whose values rest on estimated surface energies, were 0.27 J/m² off (root mean square), but the 24 of a metal on a carbide, nitride or boride, mostly measured as liquid drops and then raised by 28% (the median by which the solid metals' calculated surface energies exceed their liquids' measured surface tensions), were 1.3 J/m² too high on average, and their differences hardly beat predicting none (1.15 against 1.26 J/m²). The work functions of 41 faces, nearly all of elements, were 0.31 eV off, and 0.11 eV too low on average. Works between other compounds, and the distance, are unchecked. About a fifth of the library was added after this comparison: most of its magnets, ordered alloys and semimetals, every crystal of over 24 atoms, and those with Pr, Nd or a noble gas.", "properties": {"work of separation": {"bar": "missed, with an error in a change of 1.18 J/m², against a bar of 0.45 and 1.44 for predicting no change", "least_change_taken_as_resolved": "1.45 J/m²"}, "contact potential": {"bar": "missed, with an error in a change of 0.41 eV, against a bar of 0.30 and 0.82 for predicting no change", "least_change_taken_as_resolved": "0.45 eV"}}}, "warnings": ["Nothing tests how far the two crystals would react in time, or whether this interface could be grown. Other faces, endings or oxygen contents can give very different values."], "caution": "Some of these results are doubtful; see the notes after them.", "substrate": {"formula": "YNi2", "space_group": "Fd-3m", "lattice_lengths_A": [7.101, 7.101, 7.101], "face": "(100)", "cells_in_the_ending": 1, "outer_planes_before_relaxing": "Ni₂, Y at 0.9 Å, Ni₂ at 1.8 Å, Y at 2.7 Å", "on_the_relaxed_bare_face": "each element's outermost atom lies at a depth of 0.0 Å for Ni and 0.3 Å for Y", "bare_work_function_eV": 3.98}, "film": {"formula": "ThTe", "space_group": "Pm-3m", "lattice_lengths_A": [3.852, 3.852, 3.852], "face": "(110)", "cells_in_the_ending": 1, "outer_planes_before_relaxing": "ThTe, ThTe at 2.7 Å", "on_the_relaxed_bare_face": "each element's outermost atom lies at a depth of 0.0 Å for Te and 0.3 Å for Th", "note": "The lattice lengths are the unstrained crystal's, and the bare levels the strained film's.", "bare_work_function_eV": 2.65}, "fit": "6 cells of ThTe(110) on 5 of YNi₂(100), with [1-10] along [01-3], in 126.1 Å² and 165 atoms; the film is strained by +3.0% and −2.8% in the plane and +0.2% along its normal", "values": {"work_of_separation_J_per_m2": 2.51, "shortest_distance_across_A": 2.49, "contact_potential_eV": -1.34}, "standard_errors": {}, "definitions": {"work_of_separation_J_per_m2": "The energy to part the interface into two relaxed slabs, with the film still strained.", "shortest_distance_across_A": "The shortest distance between an atom of the substrate and one of the film.", "contact_potential_eV": "The film's work function less the substrate's, on the bare faces that join."}, "search": ["the learned potential PET-MAD, with D3's dispersion, relaxed 32 placings of 2 pairs of endings, and has a work of separation of 2.54 J/m² for this one", "YNi₂ ends, before relaxing and in one cell of its face, in Ni₂, Y at 0.9 Å, Ni₂ at 1.8 Å, Y at 2.7 Å", "ThTe ends, before relaxing and in one cell of its face, in ThTe, ThTe at 2.7 Å"], "other_endings": ["in the same DFT with YNi₂ ending in Y, Ni₂ at 0.9 Å, Y at 1.8 Å, Ni₂ at 2.7 Å, which ranks 0.67 J/m² behind: contact potential −0.16 eV and work of separation 1.80 J/m², with a bare work function of 2.81 eV for YNi₂ and Te–Ni nearest across (its joined cell's furthest atom, of Y, moved 2.49 Å; less sure, for a rearranged joined cell, a rearranged bare slab and the start of a reaction or of mixing)"], "bonding": "shortest distance across 2.49 Å (Te–Ni, the film's atom first); contacts within 1.17 times their covalent radii and 0.7 Å of both atoms' shortest: Te–Ni 4.8 per nm² at 2.49–2.78 Å, Th–Ni 13.5 per nm² at 2.50–3.25 Å, Te–Y 2.4 per nm² at 2.93–3.17 Å, Th–Y 0.8 per nm² at 3.38 Å", "structure": {"cell_A": [[5.021, 10.042, 0.0], [-10.042, 5.021, 0.0], [0.0, 0.0, 38.4]], "symbols": "Y Ni Ni Y Ni Ni Y Ni Ni Y Ni Ni Y Ni Ni Y Ni Ni Y Ni Ni Y Ni Ni Y Ni Ni Y Ni Ni Y Ni Ni Y Ni Ni Y Ni Ni Y Ni Ni Y Ni Ni Y Ni Ni Y Ni Ni Y Ni Ni Y Ni Ni Y Ni Ni Y Ni Ni Y Ni Ni Y Ni Ni Y Ni Ni Y Ni Ni Y Ni Ni Y Ni Ni Y Ni Ni Y Ni Ni Y Ni Ni Y Ni Ni Y Ni Ni Y Ni Ni Y Ni Ni Y Ni Ni Th Te Th Te Th Te Th Te Th Te Th Te Th Te Th Te Th Te Th Te Th Te Th Te Th Te Th Te Th Te Th Te Th Te Th Te Th Te Th Te Th Te Th Te Th Te Th Te Th Te Th Te Th Te Th Te Th Te Th Te", "substrate_atoms": 105, "positions_from_the_learned_potential_A": [[-5.02, 7.53, 6.84], [-2.51, 6.26, 7.88], [-2.51, 8.8, 7.88], [-5.02, 5.01, 8.73], [-3.79, 7.53, 9.52], [-1.23, 7.53, 9.52], [-2.51, 5.02, 10.47], [-5.02, 8.78, 11.32], [-5.02, 6.28, 11.32], [-2.51, 7.53, 12.21], [-1.26, 5.02, 13.09], [-3.77, 5.02, 13.09], [-4.99, 7.58, 14.0], [-2.48, 6.27, 14.87], [-2.5, 8.82, 14.89], [-4.96, 5.04, 15.78], [-3.76, 7.59, 16.57], [-1.2, 7.54, 16.61], [-2.53, 5.47, 17.79], [-4.96, 8.81, 18.23], [-5.16, 6.34, 18.45], [-5.02, 12.55, 6.84], [-2.51, 11.28, 7.88], [-7.53, 3.78, 7.88], [-5.02, 10.04, 8.73], [-3.79, 12.55, 9.52], [-1.23, 12.55, 9.52], [-2.51, 10.04, 10.47], [-5.02, 13.8, 11.32], [-5.02, 11.3, 11.32], [-2.51, 12.55, 12.21], [-1.26, 10.04, 13.09], [-3.77, 10.04, 13.09], [-4.99, 12.49, 13.97], [-2.51, 11.27, 14.87], [-7.52, 3.77, 14.85], [-5.31, 10.09, 15.94], [-3.75, 12.54, 16.54], [-1.26, 12.57, 16.6], [-2.45, 10.08, 17.73], [-4.96, 13.83, 18.29], [-4.86, 11.33, 18.4], [0.01, 2.5, 6.84], [-7.53, 6.26, 7.88], [-7.53, 8.8, 7.88], [-5.02, 15.06, 8.73], [1.23, 2.51, 9.52], [-6.25, 7.53, 9.52], [-7.53, 5.02, 10.47], [0.0, 3.76, 11.32], [0.0, 1.26, 11.32], [-7.53, 7.53, 12.21], [-6.28, 5.02, 13.09], [-8.79, 5.02, 13.09], [-0.03, 2.55, 13.95], [-7.51, 6.24, 14.81], [-7.54, 8.76, 14.82], [4.99, 10.01, 15.67], [-8.83, 7.44, 16.43], [-6.28, 7.45, 16.55], [-7.57, 5.03, 17.56], [-0.59, 3.53, 18.44], [-0.01, 1.26, 18.11], [0.01, 7.53, 6.84], [2.51, 6.26, 7.88], [2.51, 8.8, 7.88], [0.0, 5.01, 8.73], [1.23, 7.53, 9.52], [-6.25, 12.55, 9.52], [-7.53, 10.04, 10.47], [0.0, 8.78, 11.32], [0.0, 6.28, 11.32], [2.51, 7.53, 12.21], [-6.28, 10.04, 13.09], [1.26, 5.02, 13.09], [-0.01, 7.51, 14.0], [2.51, 6.31, 14.81], [2.49, 8.81, 14.86], [0.17, 5.0, 15.91], [1.34, 7.5, 16.61], [3.78, 7.62, 16.56], [-7.8, 8.7, 18.41], [0.1, 8.71, 18.24], [0.23, 6.19, 18.43], [0.01, 12.55, 6.84], [2.51, 11.28, 7.88], [-2.51, 3.78, 7.88], [0.0, 10.04, 8.73], [-3.79, 2.51, 9.52], [-1.23, 2.51, 9.52], [2.51, 10.04, 10.47], [-5.02, 3.76, 11.32], [0.0, 11.3, 11.32], [-2.51, 2.51, 12.21], [3.77, 10.04, 13.09], [1.26, 10.04, 13.09], [-5.03, 2.53, 14.0], [2.49, 11.31, 14.83], [-2.53, 3.8, 14.86], [0.02, 10.07, 15.76], [-3.73, 2.54, 16.67], [-1.33, 2.55, 16.51], [2.54, 10.2, 17.66], [-5.05, 3.76, 18.33], [0.02, 11.39, 18.39], [2.72, 6.07, 31.26], [-4.4, 12.78, 31.56], [3.97, 8.59, 28.78], [-5.65, 10.26, 28.72], [2.72, 6.08, 26.04], [-4.39, 12.78, 26.04], [3.94, 8.55, 23.31], [-5.68, 10.27, 23.42], [2.81, 7.03, 18.98], [-4.35, 12.79, 20.62], [0.2, 1.05, 31.26], [-6.91, 7.75, 31.56], [1.46, 3.57, 28.78], [-8.16, 5.24, 28.72], [0.21, 1.06, 26.04], [-6.91, 7.76, 26.04], [1.5, 3.6, 23.34], [-8.19, 5.15, 23.37], [0.16, 0.93, 20.55], [-6.94, 7.29, 20.83], [-3.98, 9.42, 31.26], [-1.05, 11.1, 31.56], [-2.72, 11.94, 28.78], [-2.3, 8.59, 28.72], [-3.98, 9.43, 26.04], [-1.05, 11.1, 26.04], [-2.76, 11.91, 23.37], [-2.34, 8.59, 23.32], [-4.43, 9.38, 20.64], [-1.23, 10.97, 20.65], [-6.49, 4.4, 31.26], [-3.56, 6.08, 31.56], [-5.23, 6.92, 28.78], [-4.81, 3.57, 28.72], [-6.49, 4.41, 26.04], [-3.56, 6.08, 26.04], [-5.21, 6.85, 23.41], [-4.76, 3.55, 23.33], [-6.31, 4.15, 20.63], [-3.5, 6.18, 20.66], [-0.63, 7.75, 31.26], [2.3, 9.43, 31.56], [0.62, 10.27, 28.78], [1.05, 6.92, 28.72], [-0.63, 7.76, 26.04], [2.3, 9.43, 26.04], [0.58, 10.29, 23.36], [1.0, 6.95, 23.33], [-0.63, 7.88, 20.52], [2.24, 9.62, 20.77], [-3.14, 2.73, 31.26], [-0.21, 4.41, 31.56], [-1.89, 5.25, 28.78], [-1.46, 1.9, 28.72], [-3.14, 2.73, 26.04], [-0.21, 4.41, 26.04], [-1.84, 5.25, 23.32], [-1.43, 1.96, 23.29], [-3.06, 2.77, 19.99], [-0.03, 4.61, 20.59]], "relaxed_positions_A": [[-5.02, 7.53, 6.84], [-2.51, 6.26, 7.88], [-2.51, 8.8, 7.88], [-5.02, 5.01, 8.73], [-3.79, 7.53, 9.52], [-1.23, 7.53, 9.52], [-2.51, 5.02, 10.47], [-5.02, 8.78, 11.32], [-5.02, 6.28, 11.32], [-2.51, 7.53, 12.21], [-1.26, 5.02, 13.09], [-3.77, 5.02, 13.09], [-4.98, 7.6, 14.0], [-2.47, 6.28, 14.89], [-2.49, 8.81, 14.93], [-4.91, 5.05, 15.79], [-3.75, 7.58, 16.62], [-1.22, 7.5, 16.65], [-2.52, 5.38, 17.91], [-5.02, 8.79, 18.27], [-5.15, 6.31, 18.38], [-5.02, 12.55, 6.84], [-2.51, 11.28, 7.88], [-7.53, 3.78, 7.88], [-5.02, 10.04, 8.73], [-3.79, 12.55, 9.52], [-1.23, 12.55, 9.52], [-2.51, 10.04, 10.47], [-5.02, 13.8, 11.32], [-5.02, 11.3, 11.32], [-2.51, 12.55, 12.21], [-1.26, 10.04, 13.09], [-3.77, 10.04, 13.09], [-4.99, 12.46, 13.97], [-2.5, 11.26, 14.89], [-7.51, 3.75, 14.84], [-5.35, 10.07, 16.0], [-3.75, 12.52, 16.54], [-1.23, 12.54, 16.58], [-2.45, 10.06, 17.71], [-4.98, 13.81, 18.33], [-4.86, 11.31, 18.41], [0.01, 2.5, 6.84], [-7.53, 6.26, 7.88], [-7.53, 8.8, 7.88], [-5.02, 15.06, 8.73], [1.23, 2.51, 9.52], [-6.25, 7.53, 9.52], [-7.53, 5.02, 10.47], [0.0, 3.76, 11.32], [0.0, 1.26, 11.32], [-7.53, 7.53, 12.21], [-6.28, 5.02, 13.09], [-8.79, 5.02, 13.09], [-0.03, 2.55, 13.94], [-7.48, 6.22, 14.8], [-7.54, 8.75, 14.81], [4.95, 9.98, 15.67], [-8.79, 7.39, 16.35], [-6.29, 7.43, 16.56], [-7.55, 4.93, 17.5], [-1.12, 3.06, 18.89], [0.13, 1.21, 18.08], [0.01, 7.53, 6.84], [2.51, 6.26, 7.88], [2.51, 8.8, 7.88], [0.0, 5.01, 8.73], [1.23, 7.53, 9.52], [-6.25, 12.55, 9.52], [-7.53, 10.04, 10.47], [0.0, 8.78, 11.32], [0.0, 6.28, 11.32], [2.51, 7.53, 12.21], [-6.28, 10.04, 13.09], [1.26, 5.02, 13.09], [-0.03, 7.5, 14.0], [2.49, 6.31, 14.81], [2.48, 8.82, 14.87], [0.15, 4.99, 15.91], [1.33, 7.49, 16.61], [3.78, 7.63, 16.56], [-7.97, 8.63, 18.4], [0.09, 8.74, 18.25], [0.21, 6.22, 18.47], [0.01, 12.55, 6.84], [2.51, 11.28, 7.88], [-2.51, 3.78, 7.88], [0.0, 10.04, 8.73], [-3.79, 2.51, 9.52], [-1.23, 2.51, 9.52], [2.51, 10.04, 10.47], [-5.02, 3.76, 11.32], [0.0, 11.3, 11.32], [-2.51, 2.51, 12.21], [3.77, 10.04, 13.09], [1.26, 10.04, 13.09], [-5.02, 2.53, 14.0], [2.5, 11.33, 14.86], [-2.49, 3.81, 14.89], [0.06, 10.05, 15.78], [-3.71, 2.59, 16.7], [-1.27, 2.59, 16.58], [2.54, 10.37, 17.79], [-5.1, 3.77, 18.36], [0.0, 11.39, 18.39], [2.64, 6.1, 31.33], [-4.48, 12.8, 31.63], [3.89, 8.62, 28.85], [-5.73, 10.29, 28.78], [2.64, 6.11, 26.1], [-4.47, 12.8, 26.1], [3.89, 8.62, 23.37], [-5.74, 10.28, 23.49], [2.78, 7.06, 18.93], [-4.45, 12.82, 20.7], [0.12, 1.08, 31.33], [-6.99, 7.78, 31.63], [1.38, 3.6, 28.85], [-8.24, 5.27, 28.78], [0.13, 1.09, 26.1], [-6.99, 7.78, 26.1], [1.38, 3.63, 23.37], [-8.25, 5.23, 23.46], [0.13, 0.96, 20.56], [-6.99, 7.52, 20.92], [-4.06, 9.45, 31.33], [-1.13, 11.13, 31.63], [-2.8, 11.97, 28.85], [-2.38, 8.62, 28.78], [-4.06, 9.46, 26.1], [-1.13, 11.13, 26.1], [-2.84, 11.94, 23.38], [-2.39, 8.62, 23.4], [-4.39, 9.48, 20.65], [-1.24, 11.1, 20.68], [-6.57, 4.43, 31.33], [-3.64, 6.11, 31.63], [-5.31, 6.95, 28.85], [-4.89, 3.6, 28.78], [-6.57, 4.44, 26.1], [-3.64, 6.11, 26.1], [-5.29, 6.91, 23.43], [-4.87, 3.59, 23.41], [-6.44, 4.35, 20.64], [-3.62, 6.22, 20.71], [-0.71, 7.78, 31.33], [2.22, 9.45, 31.63], [0.54, 10.3, 28.85], [0.97, 6.94, 28.78], [-0.71, 7.78, 26.1], [2.22, 9.46, 26.1], [0.51, 10.32, 23.37], [0.95, 6.98, 23.42], [-0.71, 7.95, 20.49], [2.18, 9.58, 20.84], [-3.22, 2.75, 31.33], [-0.29, 4.43, 31.63], [-1.97, 5.27, 28.85], [-1.54, 1.92, 28.78], [-3.22, 2.76, 26.1], [-0.29, 4.44, 26.1], [-1.92, 5.3, 23.34], [-1.52, 1.97, 23.38], [-3.3, 2.78, 20.33], [-0.19, 4.64, 20.57]], "largest_force_eV_per_A": 0.073}, "notes_on_the_results": {"warnings": ["The joined cell has rearranged, moving an atom of Y in YNi₂ by 1.7 Å and an atom of Th in ThTe by 2.0 Å, and another search could end elsewhere.", "The crystals have begun to react or mix, and the values include that. These atoms have lost at least half of their shortest bonds to their own crystal, and are bonded to the other: 1 Ni of YNi₂ (from Ni to Te)."]}, "run_times": ["structure search with the learned potential PET-MAD and D3 (165 atoms): 306 s on 16 vCPUs (Intel Xeon).", "r²SCAN+rVV10 relaxation of a slab in our DFT code, 5 runs (60 to 165 atoms): 47 to 1,871 s each on 16 vCPUs (AMD EPYC, Intel Xeon).", "r²SCAN+rVV10 single point of a slab in our DFT code, 2 runs (165 atoms): 409 to 572 s each on 60 vCPUs (AMD EPYC, Intel Xeon).", "r²SCAN+rVV10 single point of a slab in our DFT code, 3 runs (60 to 105 atoms): 59 to 225 s each on 16 vCPUs (AMD EPYC)."]}